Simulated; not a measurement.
{"formula": "MgHg2F6", "space_group": "P4_2/mnm", "property": "effective masses", "method": {"name": "r²SCAN without spin–orbit coupling or phonons, as the bare bands' conductivity masses, averaged over each edge's carriers at 300 K", "program": "The DFT code and BoltzTraP2 26.3.1", "known_error": "We have no test on bands as narrow as its holes', whose masses depend strongly on the functional, and whose real carriers often hop as small polarons, while in our tests the electrons' masses of 12 semiconductors were 8% off HSE06's."}, "notes": ["A carrier's mass is the harmonic mean over directions.", "The distance to the next band is the least at one k-point, among the states within 0.1 eV of the edge.", "Spin–orbit coupling on its heavy atoms can change the masses markedly.", "Coordinates of k are in the reciprocal axes of the conventional cell.", "The remaining notes are on the crystal's structure and ground state.", "The gap of a halide in r²SCAN is typically 25 to 35% too narrow, by our tests.", "With spin–orbit coupling a gap in r²SCAN is usually too narrow, so it needn't be nearer the real one than the gap without."], "caution": "Some of these results are doubtful; see the notes after them.", "structure": {"cell": {"a": 5.026, "c": 10.361}, "sites": [["Mg", "2a", 0, 0, 0], ["Hg", "4e", 0, 0, 0.3343], ["F", "4f", 0.28, 0.28, 0], ["F", "8j", 0.3165, 0.3165, 0.3531]], "relaxed_in": "r²SCAN", "starting_structure": "a calculated one from the Alexandria database"}, "values": {"electron_mass_mₑ": 0.47, "electron_masses_by_direction_mₑ": {"in the ab plane": 0.48, "along c": 0.46}, "electron_density_of_states_mass_mₑ": 0.47, "effective_density_of_conduction_states_at_300_K_per_cm3": 8e+18, "conduction_bottom_at": "Γ", "distance_to_the_next_conduction_band_eV": 1.35, "hole_mass_mₑ": 3.0, "hole_masses_by_direction_mₑ": {"in the ab plane": 2.5, "along c": 4.9}, "hole_density_of_states_mass_mₑ": 12, "effective_density_of_valence_states_at_300_K_per_cm3": 1.1e+21, "valence_top_at": "near k = (0.33, 0.17, 0)", "distance_to_the_next_valence_band_eV": 0.0}, "ground_state": {"method": "r²SCAN", "program": "dft", "energy_above_hull_meV_per_atom": 53, "magnetic_order": "none"}, "notes_on_the_results": {"notes": ["A check of the slopes at some points suggests that the interpolation makes the holes about 7% too light."]}, "run_times": {"this_property": ["r²SCAN single point with band energies, 2 runs (18 atoms, 75 k-points): 10 s (bands at 30 k-points) and 11 s (bands at 1 k-point) on 4 vCPUs (Intel Xeon).", "r²SCAN single point with band energies, 5 runs (18 atoms, 75 k-points): from 21 s (bands at 258 k-points) to 44 s (bands at 320 k-points) on 16 vCPUs (Intel Xeon), summing to 2.4 min.", "BoltzTraP2, band interpolation and Boltzmann transport (18 atoms, 5 bands, 669 irreducible k-points): 18 s on 4 vCPUs (Intel Xeon).", "Together these used 41 vCPU-minutes."]}}